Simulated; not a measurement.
{"formula": "Y3Cu2B2N3", "space_group": "I4/mmm", "property": "Bader charges", "method": {"name": "r²SCAN, with Bader's analysis of the density", "program": "our DFT code", "known_error": "In our tests on over 100 crystals, our DFT code's and VASP's mean charges of an element differed by 0.01 e in the median, and by about 0.3 e at most, in perchlorates, where our DFT code's match a calculation with all the electrons."}, "notes": ["Sites are numbered by element in the order of the structure's list, and are given only where an element's atoms differ by 0.05 e or more.", "A Bader charge is not an oxidation state: in a salt it's usually smaller, and in an alloy it also counts how the atoms share the space.", "Our own script averages the atoms' charges, and gives any maximum of the density on a bond between two like atoms of a non-metal or metalloid to those atoms.", "Electrons between the atoms, as in an electride, count as an atom's unless the density has a maximum there."], "structure": {"cell": {"a": 3.481, "c": 20.418}, "sites": [["Y", "2a", 0, 0, 0], ["Y", "4e", 0, 0, 0.3786], ["Cu", "4d", 0, 0.5, 0.25], ["B", "4e", 0, 0, 0.1847], ["N", "2b", 0, 0, 0.5], ["N", "4e", 0, 0, 0.1141]], "relaxed_in": "r²SCAN", "starting_structure": "a calculated one from the Alexandria database"}, "values": {"mean_charges_e": {"Y": 1.92, "Cu": -0.09, "B": 0.38, "N": -2.11}, "charges_of_unlike_sites_e": {"Y1": 1.96, "Y2": 1.9, "N1": -1.97, "N2": -2.19}, "mean_basin_volumes_Å3": {"Y": 13.0, "Cu": 12.2, "B": 7.5, "N": 15.1}}, "ground_state": {"method": "r²SCAN", "program": "our DFT code", "energy_above_hull_meV_per_atom": 51, "magnetic_order": "none"}, "run_times": {"this_property": ["Our DFT code, r²SCAN single point with Bader charges (10 atoms, 800 k-points): 24 s on 4 vCPUs (AMD EPYC)."]}}